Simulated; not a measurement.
{"formula": "La2Pt4AsP3", "space_group": "P-4m2", "property": "band gap", "method": {"name": "HSE06, without phonons or spin–orbit coupling, but for the values that name the coupling", "program": "dft", "known_error": "In our tests HSE06 closed several narrow gaps, of up to 0.3 eV, and an optical one of 0.75 eV. A zero can also be false where the real crystal has a lower symmetry."}, "structure": {"cell": {"a": 4.403, "c": 9.527}, "sites": [["La", "2g", 0, 0.5, 0.2493], ["Pt", "1a", 0, 0, 0], ["Pt", "1b", 0.5, 0.5, 0], ["Pt", "2g", 0, 0.5, 0.6202], ["As", "1c", 0.5, 0.5, 0.5], ["P", "1d", 0, 0, 0.5], ["P", "2g", 0, 0.5, 0.8721]], "relaxed_in": "r²SCAN", "starting_structure": "a calculated one from the Alexandria database"}, "values": {"band_gap_eV": 0.0, "band_gap_with_spin_orbit_eV": 0.0}, "ground_state": {"method": "r²SCAN", "program": "dft", "energy_above_hull_meV_per_atom": 112, "band_gap_eV": 0.0, "band_gap_with_spin_orbit_eV": 0.0, "magnetic_order": "none"}, "notes_on_the_results": {"notes": ["When HSE06 is made self-consistent with spin–orbit coupling, there is still no gap."]}, "run_times": {"this_property": ["HSE06 single point with band energies (10 atoms, 72 k-points, bands at 4 k-points): 40 s on 16 vCPUs (Intel Xeon).", "r²SCAN+SOC single point with band energies (10 atoms, 144 k-points, with a search for the band edges over many further k-points): 70 s on 16 vCPUs (Intel Xeon).", "HSE06+SOC single point with band energies (10 atoms, 72 k-points, bands at 3 k-points): 2.5 min on 32 vCPUs (Intel Xeon).", "Together these used 1.8 vCPU-hours."]}}